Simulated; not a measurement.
{"formula": "Ag8GeS6", "space_group": "Pna2_1", "property": "point defect", "of": {"defect": "Fe on Ge's site"}, "method": {"name": "r²SCAN supercell at one k-point, searched from several starting structures in PBEsol, corrected for its size, and set against HSE06's band edges", "program": "VASP 6.6.1, with our DFT code for the band edges and the permittivity, and pydefect 0.10.1 for the correction", "known_error": "Twenty-nine levels of Ti to Cu, nearly all in tetrahedral semiconductors, were 0.2 eV from measured ones on average, but both in gaps of over 3.5 eV were 0.8 too high; formation energies were 0.5 eV off for Schottky and Frenkel pairs, nearly all in halides, and a like calculation of neutral oxygen vacancies was 0.8 eV off."}, "notes": ["Only the nearest neighbours are listed, so longer bonds may be left out.", "The remaining notes are on the crystal's structure and ground state.", "r²SCAN puts Cu's and Ag's filled d levels too high, so such a compound's gap is typically 0.6 to 1.1 eV too narrow, and can close."], "caution": "Some of these results are doubtful; see the notes after them.", "values": {"host_band_gap_eV": 1.53, "stable_charges": [0, -1], "further_charges_may_be_stable": true, "transition_levels": [{"charges": "0/-1", "above_valence_band_eV": 0.69, "below_conduction_band_eV": 0.84}], "formation_energy_with_fermi_level_at_valence_band_top_eV": {"0": 0.69, "-1": 1.39, "-2": 3.41}, "formation_energy_with_fermi_level_in_mid_gap_eV": 0.62, "growth_for_these_energies": {"favours_the_defect": "most", "chemical_potentials_from_elements_at_0_K_eV": {"Fe": -1.53, "Ge": -1.8}, "in_equilibrium_with": ["solid Ag₂S from the Materials Project", "solid AgS₂ (structure by analogy)", "solid AgFeS₂ from the Materials Project"]}, "unpaired_electrons": {"0": 4, "-1": 5}, "capture_of_a_carrier": {"charge_before": 0, "captures": "electron", "zero_phonon_line_eV": 0.84, "relaxation_energy_eV": 0.18, "mean_phonon_energy_meV": 27, "huang_rhys_factor": null, "classical_barrier_to_nonradiative_capture_eV": 0.61, "emission_peak_if_radiative_eV": 0.66, "emission_width_at_300_K_eV": 0.24}}, "structure": {"cell": {"a": 15.187, "b": 7.489, "c": 10.618}, "sites": [["Ag", "4a", 0.0137, 0.0175, 0], ["Ag", "4a", 0.059, 0.2337, 0.2236], ["Ag", "4a", 0.0683, 0.5725, 0.9048], ["Ag", "4a", 0.0911, 0.6064, 0.5825], ["Ag", "4a", 0.1324, 0.2698, 0.7582], ["Ag", "4a", 0.2234, 0.0057, 0.9714], ["Ag", "4a", 0.2305, 0.8765, 0.5755], ["Ag", "4a", 0.2407, 0.6353, 0.7945], ["Ge", "4a", 0.1234, 0.7317, 0.2372], ["S", "4a", 0.004, 0.7274, 0.1164], ["S", "4a", 0.1139, 0.8259, 0.7549], ["S", "4a", 0.1204, 0.2709, -0.0056], ["S", "4a", 0.1217, 0.4942, 0.3631], ["S", "4a", 0.1276, 0.9727, 0.3612], ["S", "4a", 0.2402, 0.7286, 0.1125]], "relaxed_in": "r²SCAN", "starting_structure": "a measured one from the Crystallography Open Database"}, "ground_state": {"method": "r²SCAN", "program": "our DFT code", "energy_above_hull_meV_per_atom": 0, "magnetic_order": "none"}, "notes_on_the_results": {"notes": ["Charges from +2 to −4 were calculated, in a supercell of 120 atoms whose images lie 13.0 Å apart. There, at one mean-value k-point, away from Γ, VASP relaxed 40 defect structures with PBEsol, and then, with r²SCAN, the best at each charge that the defect held. A relaxation stops, often at its first step in the second functional, once it is predicted to gain under 4 meV more in the first or 8 meV in the second, and that gain is counted. One that runs out of steps may have up to 50 meV left. The size correction (after Kumagai and Oba) uses a static permittivity taken as 13.6 to 17.6 by axis. In our DFT code's perturbation theory with r²SCAN a polar vibration is too near zero in frequency to fix the permittivity, and that vibration is taken as real and very soft.", "Aligned by the mean electrostatic potential, HSE06's valence-band top lies 0.49 eV below r²SCAN's, and its conduction-band bottom 0.10 eV above r²SCAN's, whose gap is 0.94 eV with the supercell's settings. Unless it is said below, a deep level stays put while those edges move, so its depth changes by that edge's shift.", "It isn't clear whether one of its orbitals shifts with a band edge from r²SCAN to HSE06, which leaves its donor level (between 1.01 and 1.54 eV below the conduction-band bottom) unsettled.", "At a charge of −1, with five unpaired electrons and 82% of the atoms' spin on one Fe, it has 4 S at 2.27 Å, where Ge had 4 S at 2.22 Å. At a charge of 0, with four unpaired electrons and 85% of the atoms' spin on one Fe, it has 4 S at 2.23 to 2.26 Å, where Ge had 4 S at 2.22 Å, and one Ag atom has moved 1.1 Å towards the defect's site.", "At a charge of 0 the defect can capture an electron from the conduction-band bottom, which frees 0.84 eV. The atoms then move, by 24.3 amu^½ Å in mass-weighted distance, and give 0.18 eV to phonons, so the emission peaks at 0.66 eV. Of that relaxation, 0.08 eV is the correction for the cell's size, mostly for the ions' polarisation beyond it. The motion and its forces are only those within the cell. By the forces that set off that motion, the phonons' mean energy is 27 meV, and so the Huang–Rhys factor is 6.7. That makes the band 0.16 eV wide at half its height in the cold, and 0.24 eV at 300 K. The two states' parabolas cross 0.61 eV up, which is the classical barrier to capture without light. Any error in HSE06's gap passes into these energies. Stiff modes rule the phonons' mean energy, and far softer ones the atoms' motion, so that Huang–Rhys factor can't be trusted. This isn't the light of a transition within Fe's own d or f shells, which wasn't calculated. In our tests in GaN, this method's emission peaks were 0.15 to 0.9 eV too low.", "At a charge of −4 at least one starting structure didn't settle, or rearranged the whole cell, and is left out. Where Fe has a partly filled d or f shell, its levels are less sure, since r²SCAN misplaces such a shell.", "These further numbers aren't settled. A state at a charge of +1 isn't counted, since a carrier is too loosely held for this method to be trusted on its energy. If it is counted, then by r²SCAN's own states, at +2, +1, 0, −1, −2, −3 and −4, (+1/0) lies 0.03 eV above the valence-band top. A carrier in a wide orbital is counted from its band edge there, and moves with it from r²SCAN to HSE06. The energy of so spread a hole depends on the cell. At its one k-point, the perfect crystal's highest filled level lies 0.10 eV below the valence-band top.", "These numbers aren't settled, and are only for information. With the Fermi level at the valence-band top, the formation energy came out at 0.92 eV at a charge of +2.", "With the Fermi level less than 0.15 eV below the conduction-band bottom its energy is below zero, so it would form until it had pushed the Fermi level back."]}, "run_times": {"this_property": ["Our DFT code, r²SCAN single point (60 atoms, 12 k-points): 22 s on 16 vCPUs (AMD EPYC).", "Our DFT code, HSE06 single point (60 atoms, 4 k-points): 5.1 min on 32 vCPUs (AMD EPYC).", "Our DFT code, r²SCAN single point with band energies (60 atoms, 16 k-points, bands at 4 k-points): 32 s on 16 vCPUs (AMD EPYC).", "Our DFT code, r²SCAN DFPT Γ-point phonons, permittivity and Born charges with their ground state (60 atoms, 24 k-points, 90-point k-mesh for the density and further k-points of its own for the field's response): 20 min on 32 vCPUs (AMD EPYC).", "pydefect, finite-size charge corrections, 44 runs: 2 to 4 s each on 4 vCPUs (AMD EPYC), summing to 1.9 min.", "Its runs, timed or not, include those on the perfect crystal, and any on an element, but not those behind its hull of competing phases."]}}